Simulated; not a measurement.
{"formula": "FeIr3", "space_group": "P6_3/mmc", "property": "relaxed structure and formation energy", "method": {"name": "r²SCAN", "program": "dft", "known_error": "On magnetic metals in our tests, it missed measured formation enthalpies by 0.08 eV per atom and volumes by 2% on average. Its competing phases and elements may have used any of our builds. Put on one zero, their energies agreed within 0.13 meV per atom in nine of ten, but about one magnetic run in fifty ended in another state."}, "notes": ["A learned potential took the relaxation's first steps, and DFT finished it. No distortion of lower symmetry was looked for, except any that an order of spins or orbitals brings, so the crystal may be unstable against one.", "The values with spin–orbit coupling rest on a further run, with no atom moved and the spins started along c. All the others leave it out.", "The hull is built from a list of measured and predicted phases of these elements, in the same method. Most of those were relaxed by a learned potential and then loosely by DFT, which in a few left the potential's cell as it was.", "In our tests the cohesive energies of 22 transition metals missed by 0.4 eV per atom on average, and a compound carries its elements' errors in proportion.", "The states at the Fermi level are averaged over about 0.1 eV.", "The formation energy is relative to ferromagnetic bcc Fe and fcc Ir.", "The relaxed crystal is itself among the listed phases, one from the Materials Project.", "r²SCAN puts the magnetic metals Cr, Fe and Co too low in energy beside many of their compounds, so one that has been made can seem unstable, most of all where that element is among its competing phases. In our tests, the formation energies of CoSb, Co₂P, Zr₂Co, HfCo₂, FeGe, FeSi and Cr₃Si lay about 0.1 to 0.2 eV per atom above measured ones, but those of Pt's alloys with Cr or Fe (CrPt₃, FePt, FePt₃ and Fe₃Pt) lay about as far below.", "r²SCAN can give a metal moments that are too large, or that the real one lacks, and can choose the wrong order."], "caution": "Some of these results are doubtful; see the notes after them.", "values": {"formation_energy_eV_per_atom": -0.074, "energy_above_hull_meV_per_atom": 40, "cohesive_energy_eV_per_atom": 6.58, "band_gap_eV": 0.0, "states_at_fermi_level_per_eV_per_atom": 0.78, "unenhanced_sommerfeld_coefficient_mJ_per_K2_per_mol_of_atoms": 1.85, "density_g_per_cm3": 19.09, "volume_Å3_per_atom": 13.76, "magnetic_order": "antiferromagnetic", "kind_of_order_is_decided_in_this_method": true, "net_moment_μB_per_formula_unit": 0.0, "formation_energy_with_spin_orbit_eV_per_atom": -0.079, "band_gap_with_spin_orbit_eV": 0.0, "states_at_fermi_level_with_spin_orbit_per_eV_per_atom": 0.77, "dimensions_of_bonding": 3, "is_polar": false, "nearest_neighbours_Å": {"Fe–Ir": 2.66}, "neighbours": {"Fe": "12 Ir (6 at 2.66 and 6 at 2.71 Å) [anticuboctahedron]", "Ir": "4 Fe (2 at 2.66 and 2 at 2.71 Å) and 8 Ir (2 at 2.67, 4 at 2.69 and 2 at 2.74 Å) [anticuboctahedron]"}, "shortest_distances_of_other_pairs_Å": {"Fe–Fe": 3.8}, "lowest_mixture_of_other_formulas": [{"formula": "FeIr7", "space_group": "Fm-3m", "share_of_atoms": 0.667, "formation_energy_eV_per_atom": -0.071, "structure_is_from": "Alexandria"}, {"formula": "FeIr", "space_group": "Pm-3m", "share_of_atoms": 0.333, "formation_energy_eV_per_atom": -0.2, "structure_is_by_analogy": true}], "energy_above_that_mixture_meV_per_atom": 40}, "measured": ["Measured on Ir3Fe (chengdeite, Pm-3m): density 19.3 g/cm³ (X-ray density)."], "structure": {"cell": {"a": 5.411, "c": 4.34}, "sites": [["Fe", "2c", "1/3", "2/3", 0.25], ["Ir", "6h", 0.8309, 0.6618, 0.25]], "relaxed_in": "r²SCAN", "before_relaxation": {"source": "a calculated one from the Materials Project", "space_group": "P6_3/mmc", "cell": {"a": 5.407, "c": 4.309}, "sites": [["Fe", "2c", "1/3", "2/3", 0.25], ["Ir", "6h", 0.8301, 0.6602, 0.25]]}}, "notes_on_the_results": {"notes": ["Another structure of this formula, one from the Materials Project in space group I4/mmm, lies 25 meV per atom below the crystal. That structure has a formation energy of −0.099 eV per atom and 13.8 Å³ per atom, and is listed with 4 atoms in its primitive cell. On its own mesh of k-points, that structure's gap is zero in r²SCAN.", "Another structure of this formula, one from the Materials Project in space group Pm-3m, lies 9 meV per atom below the crystal."]}, "run_times": {"relaxation_and_ground_state": ["The learned potential PET-OMat, first guess at the structure, which DFT may not use (8 atoms): 9 s on 4 vCPUs (AMD EPYC).", "r²SCAN single point, 6 runs (8 atoms): from 6 s (392 k-points, light settings) to 19 s (972 k-points, spin-polarised) on 4 vCPUs (AMD EPYC), summing to 66 s.", "r²SCAN single point, 9 runs (spin-polarised): from 8 s (16 atoms, 196 k-points, light settings) to 82 s (32 atoms, 432 k-points) on 16 vCPUs (AMD EPYC), summing to 4.2 min.", "r²SCAN relaxation, 5 runs (spin-polarised): from 10 s (8 atoms, 441 k-points, 5 steps) to 59 s (16 atoms, 180 k-points, 4 steps) on 16 vCPUs, summing to 2.2 min.", "r²SCAN single point with band energies (32 atoms, 432 k-points, bands at 116 k-points, spin-polarised): 2.6 min on 16 vCPUs (AMD EPYC).", "r²SCAN single point with density of states (32 atoms, 63 k-points, 504-point k-mesh for the density of states, spin-polarised): 52 s on 16 vCPUs (AMD EPYC).", "r²SCAN+SOC single point with density of states (32 atoms, 63 k-points, 504-point k-mesh for the density of states): 3.5 min on 16 vCPUs (AMD EPYC).", "Together these used 3.7 vCPU-hours."]}}